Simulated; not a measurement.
{"formula": "Cr2CoB2", "space_group": "P4/mbm", "property": "magnetic ground state among collinear orders", "method": {"name": "r²SCAN", "program": "dft", "known_error": "On metals of V to Ni other than oxides and halides in our tests, it told rightly whether a magnet has a net moment or is an antiferromagnet in 82 of 96, made strong magnets' net moments 14% too large on average, and gave moments to 13 of 22 that have no magnetic order. Its competing phases and elements may have used any of our builds. Put on one zero, their energies agreed within 0.13 meV per atom in nine of ten, but about one magnetic run in fifty ended in another state."}, "notes": ["The moments are spins alone, and a site's is that within a sphere whose radius is about 0.4 of its atom's shortest bond.", "The polarisation is averaged over about 0.1 eV.", "Moments that are too large can reverse the polarisation's sign, as they do in iron.", "r²SCAN puts the magnetic metals Cr, Fe and Co too low in energy beside many of their compounds, so one that has been made can seem unstable, most of all where that element is among its competing phases.", "In our tests r²SCAN made most magnetic metals' net moments too large, a few by over half. A weak moment can be several times too large, and even a large one may not be real."], "caution": "Some of these results are doubtful; see the notes after them.", "values": {"magnetic_order": "ferromagnetic", "kind_of_order_is_decided_in_this_method": true, "net_moment_μB_per_formula_unit": 4.64, "magnetisation_T": 1.21, "site_moments_μB": {"Cr": 1.52, "Co": 1.73, "B": -0.12}, "spin_polarisation_at_fermi_level_percent": 47, "list_of_orders": [{"order": "parallel spins", "energy_meV_per_magnetic_atom": 0}, {"order": "spins opposed in none of the Co–Cr pairs at 2.52 Å, all of the Cr–Cr pairs at 2.69 Å and none at 2.97 Å (1.6 μB on only half of the Co)", "energy_meV_per_magnetic_atom": 52}, {"order": "spins opposed in half of the Co–Cr pairs at 2.52 Å, none of the Cr–Cr pairs at 2.69 Å and all at 2.97 Å (1.3 μB on Co)", "energy_meV_per_magnetic_atom": 84}]}, "structure": {"cell": {"a": 5.488, "c": 2.973}, "sites": [["Cr", "4g", 0.1735, 0.6735, 0], ["Co", "2b", 0, 0, 0.5], ["B", "4h", 0.3845, 0.8845, 0.5]], "relaxed_in": "r²SCAN", "starting_structure": "a calculated one from the Alexandria database"}, "ground_state": {"method": "r²SCAN", "program": "dft", "energy_above_hull_meV_per_atom": 25}, "notes_on_the_results": {"notes": ["By their coarse meshes of k-points, the list's energies can be several meV off.", "This is the lowest state found from 20 collinear starts. The list's distances and energies, per Cr or Co atom, are from rougher runs with fewer k-points, on the structure relaxed from parallel spins. With the two compared states relaxed and with the full k-points, the best other state lies 42 meV per Cr or Co atom higher. The list leaves out further states, from +85 up."]}}